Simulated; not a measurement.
{"formula": "Na2Cu4S3", "space_group": "C2/m", "property": "point defect", "of": {"defect": "Mg on Na's site", "site": ["Na", "4i", 0.1688, 0, 0.3423]}, "method": {"name": "r²SCAN supercell at one k-point, searched from several starting structures in PBEsol, corrected for its size, and set against HSE06's band edges", "program": "VASP 6.6.1, with our DFT code for the band edges and the permittivity, and pydefect 0.10.1 for the correction"}, "notes": ["The remaining notes are on the crystal's structure and ground state.", "r²SCAN puts Cu's and Ag's filled d levels too high, so such a compound's gap is typically 0.6 to 1.1 eV too narrow, and can close."], "caution": "Some of these results are doubtful; see the notes after them.", "structure": {"cell": {"a": 15.959, "b": 3.798, "c": 10.198, "beta": 107.92}, "sites": [["Na", "4i", 0.1688, 0, 0.3423], ["Na", "4i", 0.3122, 0, 0.1573], ["Cu", "4i", 0.0896, 0, 0.0079], ["Cu", "4i", 0.0863, 0, 0.5869], ["Cu", "4i", 0.475, 0, 0.8676], ["Cu", "4i", 0.4843, 0, 0.6178], ["S", "4i", 0.0282, 0, 0.7722], ["S", "4i", 0.3355, 0, 0.8859], ["S", "4i", 0.3509, 0, 0.4554]], "relaxed_in": "r²SCAN", "starting_structure": "a measured one from the Crystallography Open Database"}, "values": {"host_band_gap_eV": 0.78, "stable_charges": [1, -1], "further_charges_may_be_stable": true, "transition_levels": [{"charges": "+1/-1", "above_valence_band_eV": 0.71, "below_conduction_band_eV": 0.07}], "formation_energy_with_fermi_level_at_valence_band_top_eV": {"+1": 0.76, "-1": 2.17}, "formation_energy_with_fermi_level_in_mid_gap_eV": 1.14, "growth_for_these_energies": {"favours_the_defect": "most", "chemical_potentials_from_elements_at_0_K_eV": {"Mg": -2.6, "Na": -1.77}, "in_equilibrium_with": ["the phases into which the crystal would decompose, in its place", "elemental Cu", "solid NaCu₅S₃ from our own calculations", "solid Na₃Cu₄S₄ from the Materials Project", "solid MgS from the Materials Project"]}}, "ground_state": {"method": "r²SCAN", "program": "our DFT code", "energy_above_hull_meV_per_atom": 19, "magnetic_order": "none"}, "notes_on_the_results": {"notes": ["Charges from +1 to −1 were calculated, in a supercell of 54 atoms whose images lie 9.8 Å apart. There, at one mean-value k-point, away from Γ, VASP relaxed eleven defect structures with PBEsol, and then, with r²SCAN, the best at each charge that the defect held. A relaxation stops, often at its first step in the second functional, once it is predicted to gain under 4 meV more in the first or 8 meV in the second, and that gain is counted. One that runs out of steps may have up to 50 meV left. The size correction (after Kumagai and Oba) uses a static permittivity of 10.3 to 16.0 by axis, from our DFT code's perturbation theory with r²SCAN. That functional gives this crystal a direct gap of only 0.13 eV, so the permittivity is a rough one, from a coarse k-mesh that avoids the points of high symmetry. Of two sites it is on the one that is lowest at a charge of +1, by 0.34 eV in PBEsol. Its other charges were started only there, and on another site its levels may differ.", "Aligned by the mean electrostatic potential, HSE06's valence-band top lies 0.61 eV below r²SCAN's, and its conduction-band bottom 0.03 eV above r²SCAN's, whose gap is 0.14 eV with the supercell's settings. Unless it is said below, a deep level stays put while those edges move, so its depth changes by that edge's shift.", "The level (+1/−1) is where those two charges cross, but the charge 0 may be stable between them, since not every starting structure settled in the search for a distortion that traps its electron. The charge of −1 may not be stable at all, since the state at a charge of 0 may lie lower.", "At a charge of +1, it has 6 S at 2.64 to 2.95 Å, 6 Cu at 3.10 to 3.31 Å and 1 Na at 3.51 Å, where Na had 6 S at 2.78 to 3.00 Å, 6 Cu at 3.16 to 3.25 Å and 1 Na at 3.38 Å. At a charge of −1, it has 6 S at 2.54 to 2.91 Å, 6 Cu at 3.08 to 3.28 Å and 1 Na at 3.52 Å, where Na had 6 S at 2.78 to 3.00 Å, 6 Cu at 3.16 to 3.25 Å and 1 Na at 3.38 Å.", "These energies put the crystal 19 meV per atom above its competing phases of other formulas, which is within the functional's error, so it is taken as level with them, which narrows the chemical potentials' range or fixes them.", "Not every starting structure settled in the search for a distortion that traps an electron at a charge of +1, so a lower state at a charge of 0 may have been missed.", "These further numbers aren't settled. With a calculated band mass of 0.39 free-electron masses, a hydrogen-like model would bind the electron at a charge of 0 by roughly 0.029 eV.", "The level (+1/−1) lies so near the conduction-band bottom that the charge −1 may not be stable. This Mg has its usual valence at a charge of +1, so at −1 the last electrons may be trapped on the host's atoms beside it, or lie in its own 3s shell. Only the nearest neighbours are listed, so longer bonds may be left out."], "on_the_method": {"known_error": "Twenty donors' levels were 0.15 eV from measured ones on average, but the seven deeper than 0.1 eV were 0.4 off and the worst 1.4; formation energies were 0.5 eV off for Schottky and Frenkel pairs, nearly all in halides, and a like calculation of neutral oxygen vacancies was 0.8 eV off."}}, "run_times": {"this_property": ["Our DFT code, r²SCAN single point (18 atoms, 36 k-points): 15 s on 4 vCPUs (AMD EPYC).", "Our DFT code, HSE06 single point, 2 runs (18 atoms, 60 k-points): 3.0 to 3.8 min each on 16 vCPUs (AMD EPYC).", "Our DFT code, HSE06 single point with band energies (18 atoms, 60 k-points, bands at 5 k-points): 6.9 min on 16 vCPUs (AMD EPYC).", "Our DFT code, r²SCAN single point with band energies (18 atoms, 60 k-points, bands at 4 k-points): 18 s on 4 vCPUs (AMD EPYC).", "Our DFT code, r²SCAN DFPT permittivity and Born charges with their ground state (18 atoms, 36 k-points): 5.8 min on 16 vCPUs (AMD EPYC).", "Our DFT code, r²SCAN DFPT Γ-point phonons with their ground state (18 atoms, 36 k-points): 30 min on 16 vCPUs (AMD EPYC).", "pydefect, finite-size charge corrections, 11 runs: 2 to 3 s each on 4 vCPUs (AMD EPYC), summing to 28 s.", "Its runs, timed or not, include those on the perfect crystal, and any on an element, but not those behind its hull of competing phases."]}}